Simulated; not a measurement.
{"formula": "Cu2CdSiSe3S", "space_group": "Cm", "property": "point defect", "of": {"defect": "P on Si's site"}, "method": {"name": "r²SCAN supercell at one k-point, searched from several starting structures in PBEsol, corrected for its size, and set against HSE06's band edges", "program": "VASP 6.6.1, with our DFT code for the band edges and the permittivity, and pydefect 0.10.1 for the correction"}, "notes": ["Charges from +1 to −1 were calculated, in a supercell of 48 atoms whose images lie 10.4 Å apart. There, at one mean-value k-point, away from Γ, VASP relaxed eleven defect structures with PBEsol, and then, with r²SCAN, the best at each charge that the defect held. A relaxation stops, often at its first step in the second functional, once it is predicted to gain under 4 meV more in the first or 8 meV in the second, and that gain is counted. One that runs out of steps may have up to 50 meV left. The size correction (after Kumagai and Oba) uses a static permittivity of 10.1 to 11.2 by axis.", "Only the nearest neighbours are listed, so longer bonds may be left out.", "The remaining notes are on the crystal's structure and ground state.", "r²SCAN puts Cu's and Ag's filled d levels too high, so such a compound's gap is typically 0.6 to 1.1 eV too narrow, and can close."], "structure": {"cell": {"a": 7.996, "b": 8.022, "c": 6.658, "beta": 126.3}, "sites": [["Cu", "4b", 0, 0.2357, 0], ["Cd", "2a", 0.4883, 0, 0.4791], ["Si", "2a", 0.9994, 0, 0.4806], ["Se", "2a", 0.6423, 0, 0.2172], ["Se", "4b", 0.1274, 0.2235, 0.7484], ["S", "2a", 0.0897, 0, 0.2321]], "relaxed_in": "r²SCAN", "starting_structure": "a calculated one from the Open Quantum Materials Database"}, "values": {"host_band_gap_eV": 1.67, "stable_charges": [1, 0, -1], "transition_levels": [{"charges": "+1/0", "above_valence_band_eV": 1.24, "below_conduction_band_eV": 0.43}, {"charges": "0/-1", "above_valence_band_eV": 1.5, "below_conduction_band_eV": 0.17}], "formation_energy_with_fermi_level_at_valence_band_top_eV": {"+1": 1.05, "0": 2.29, "-1": 3.79}, "formation_energy_with_fermi_level_in_mid_gap_eV": 1.88, "growth_for_these_energies": {"favours_the_defect": "most", "chemical_potentials_from_elements_at_0_K_eV": {"P": -0.34, "Si": -0.35}, "in_equilibrium_with": ["the phases into which the crystal would decompose, in its place", "solid CdSe from the Materials Project", "solid Cu₄Si from our own calculations", "solid Cd₄SiSe₆ from the Materials Project", "solid Cu₂CdSiSe₄ from the Materials Project", "solid Cu₂P from Alexandria"]}, "unpaired_electrons": {"+1": 0, "0": 1, "-1": 0}, "capture_of_a_carrier": {"charge_before": 0, "captures": "hole", "zero_phonon_line_eV": 1.24, "relaxation_energy_eV": 0.29, "mean_phonon_energy_meV": 22, "huang_rhys_factor": 13.5, "classical_barrier_to_nonradiative_capture_eV": 0.78, "emission_peak_if_radiative_eV": 0.95, "emission_width_at_300_K_eV": 0.3}}, "ground_state": {"method": "r²SCAN", "program": "our DFT code", "energy_above_hull_meV_per_atom": 7, "magnetic_order": "none"}, "notes_on_the_results": {"notes": ["Aligned by the mean electrostatic potential, HSE06's valence-band top lies 0.62 eV below r²SCAN's, and its conduction-band bottom 0.14 eV above r²SCAN's, whose gap is 0.92 eV with the supercell's settings. Unless it is said below, a deep level stays put while those edges move, so its depth changes by that edge's shift.", "At a charge of +1, it has 1 S at 2.15 Å and 3 Se at 2.29 Å, where Si had 1 S at 2.16 Å and 3 Se at 2.30 Å. At a charge of 0, with one unpaired electron and 68% of the atoms' spin on one S, three Se and one P, it has 1 S at 2.32 Å and 3 Se at 2.35 to 2.41 Å, where Si had 1 S at 2.16 Å and 3 Se at 2.30 Å. At a charge of −1, it has 3 Se at 2.40 to 2.47 Å and 1 S at 2.53 Å, where Si had 1 S at 2.16 Å and 3 Se at 2.30 Å.", "These energies put the crystal 7 meV per atom above its competing phases of other formulas, which is within the functional's error, so it is taken as level with them, which narrows the chemical potentials' range or fixes them.", "At a charge of 0 the defect can capture a hole from the valence-band top, which frees 1.24 eV. The atoms then move, by 3.0 amu^½ Å in mass-weighted distance, and give 0.29 eV to phonons, so the emission peaks at 0.95 eV. Of that relaxation, 0.03 eV is the correction for the cell's size, mostly for the ions' polarisation beyond it. The motion and its forces are only those within the cell. By the forces that set off that motion, the phonons' mean energy is 22 meV, and so the Huang–Rhys factor is 14. That makes the band 0.19 eV wide at half its height in the cold, and 0.30 eV at 300 K. The two states' parabolas cross 0.78 eV up, which is the classical barrier to capture without light. Any error in HSE06's gap passes into these energies. Stiff modes rule the phonons' mean energy, so the Huang–Rhys factor is a lower bound. In our tests in GaN, this method's emission peaks were 0.15 to 0.9 eV too low."], "on_the_method": {"known_error": "Twenty donors' levels were 0.15 eV from measured ones on average, but the seven deeper than 0.1 eV were 0.4 off and the worst 1.4; formation energies were 0.5 eV off for Schottky and Frenkel pairs, nearly all in halides, and a like calculation of neutral oxygen vacancies was 0.8 eV off."}}, "run_times": {"this_property": ["Our DFT code, r²SCAN single point (8 atoms, 60 k-points): 9 s on 4 vCPUs (AMD EPYC).", "Our DFT code, HSE06 single point with band energies (8 atoms, 100 k-points, bands at 2 k-points): 2.0 min on 16 vCPUs (Intel Xeon).", "Our DFT code, r²SCAN single point with band energies (8 atoms, 5×5×5 k-mesh, bands at 4 k-points): 28 s on 4 vCPUs (Intel Xeon).", "Our DFT code, r²SCAN DFPT Γ-point phonons, permittivity and Born charges with their ground state (8 atoms, 128 k-points, 432-point k-mesh for the density and further k-points of its own for the field's response): 2.2 min on 16 vCPUs (AMD EPYC).", "pydefect, finite-size charge corrections, 13 runs: 3 to 4 s each on 4 vCPUs (Intel Xeon), summing to 42 s.", "Its runs, timed or not, include those on the perfect crystal, and any on an element, but not those behind its hull of competing phases."]}}